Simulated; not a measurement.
{"formula": "LiIr5Be6", "space_group": "Immm", "property": "plasma frequency and Fermi velocity", "method": {"name": "r²SCAN", "program": "The DFT code and BoltzTraP2 26.3.1", "known_error": "In our tests on 28 metals, its plasma frequencies missed the measured ones by 13% in the median and were mostly too high, most of all in the magnets Fe and FeSn, at 1.7 and 2.6 times the measured."}, "notes": ["BoltzTraP2 interpolated the bands from 5117 irreducible k-points. The sums over the Fermi surface are at 300 K, without spin–orbit coupling. The plasma frequency is Drude's, unscreened. All electrons are taken to have one mean free path λ, which isn't calculated. Correlations that make electrons heavier are left out."], "structure": {"cell": {"a": 3.914, "b": 5.634, "c": 11.622}, "sites": [["Li", "2a", 0, 0, 0], ["Ir", "2d", 0.5, 0, 0.5], ["Ir", "4i", 0, 0, 0.3305], ["Ir", "4j", 0.5, 0, 0.1521], ["Be", "4h", 0, 0.2229, 0.5], ["Be", "8l", 0, 0.2625, 0.1729]], "relaxed_in": "r²SCAN", "starting_structure": "a calculated one from the Alexandria database"}, "values": {"plasma_frequency_eV": 5.54, "rms_fermi_velocity_1e5_m_per_s": 6.71, "resistivity_times_mean_free_path_1e-16_ohm_m2": 11.6, "lowest_plasma_frequency_eV": 4.72, "highest_plasma_frequency_eV": 6.52, "resistivity_times_mean_free_path_along_best_axis_1e-16_ohm_m2": 8.86, "resistivity_times_mean_free_path_along_worst_axis_1e-16_ohm_m2": 14.3}, "ground_state": {"method": "r²SCAN", "program": "dft", "energy_above_hull_meV_per_atom": 9, "magnetic_order": "none"}, "notes_on_the_results": {"notes": ["The plasma frequency is 6.52 eV along a, 5.22 along b and 4.72 along c, with a root mean square of 5.54. On their own k-mesh, these sums have 0.28 states per eV and atom at the Fermi level.", "The resistivity times λ is 8.86 × 10⁻¹⁶ Ω m² along a, 13.1 along b and 14.3 along c, with a harmonic mean of 11.6."]}, "run_times": {"this_property": ["r²SCAN single point with band energies, 13 runs (12 atoms, 360 k-points): from 5 s (bands at 100 k-points) to 33 s (bands at 869 k-points) on 16 vCPUs, summing to 3.6 min.", "BoltzTraP2, band interpolation and Boltzmann transport, 4 runs (12 atoms, 7 bands): from 11 s (100 irreducible k-points) to 25 s (1,737 irreducible k-points) on 4 vCPUs (Intel Xeon), summing to 63 s.", "BoltzTraP2, band interpolation and Boltzmann transport (12 atoms, 7 bands, 5,117 irreducible k-points): 74 s on 32 vCPUs (AMD EPYC).", "Together these used 1.7 vCPU-hours."]}}